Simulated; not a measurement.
{"formula": "YAm3Ti4O12", "space_group": "P1", "property": "Bader charges", "method": {"name": "r²SCAN+U (U = 1.4 eV on Ti), with Bader's analysis of the density", "program": "our DFT code", "known_error": "In our tests on over 100 crystals, our DFT code's and VASP's mean charges of an element differed by 0.01 e in the median, and by about 0.3 e at most, in perchlorates, where our DFT code's match a calculation with all the electrons."}, "notes": ["Sites are numbered by element in the order of the structure's list, and are given only where an element's atoms differ by 0.05 e or more.", "A Bader charge is not an oxidation state: in a salt it's usually smaller, and in an alloy it also counts how the atoms share the space.", "Our own script averages the atoms' charges, and gives any maximum of the density on a bond between two like atoms of a non-metal or metalloid to those atoms.", "Electrons between the atoms, as in an electride, count as an atom's unless the density has a maximum there.", "The values leave out spin–orbit coupling.", "The remaining notes are on the crystal's structure and ground state.", "Nearly all the compounds of Am from which the hull is built are copies of like elements' compounds, so a missing competing phase is likelier than usual.", "A partly filled 5f shell has several states in r²SCAN, and a calculation can end in one that is up to 0.1 eV per atom above the lowest, with another gap and another ranking of the magnetic orders. An order of the 5f electrons can distort a crystal far more here than it really does: in our tests it strained a cubic one by 3.5%. In our tests against measurement, r²SCAN bound trivalent americium too weakly, by about 0.8 eV for each Am atom, and tetravalent by 0.4. So it can make americium divalent where it really isn't.", "The ground state's moments on americium are the spins alone, without the orbital moments that spin–orbit coupling brings. In trivalent americium, the usual kind, the orbital moment cancels the spin, so americium may really have no moment.", "r²SCAN puts the filled 5f levels of americium too high and the empty ones too low, which can close a gap, and then makes its magnetic order unreliable.", "r²SCAN+U can choose the wrong magnetic order, or give one to a crystal that really has none."], "caution": "The crystal's structure or ground state is in some doubt; see the notes after the results.", "values": {"mean_charges_e": {"Y": 2.24, "Am": 1.77, "Ti": 2.19, "O": -1.36}, "charges_of_unlike_sites_e": {"Ti1": 2.26, "Ti2": 2.25, "Ti3": 2.05, "Ti4": 2.21}, "mean_basin_volumes_Å3": {"Y": 12.4, "Am": 17.7, "Ti": 7.2, "O": 11.9}}, "structure": {"cell": {"a": 5.497, "b": 5.563, "c": 7.778, "alpha": 90.19, "beta": 90, "gamma": 90.02}, "sites": [["Y", "1a", 0, 0, 0], ["Am", "1a", 0.021, 0.8913, 0.4979], ["Am", "1a", 0.4944, 0.3818, 0.4974], ["Am", "1a", 0.5203, 0.4923, 0.9961], ["Ti", "1a", 0.0107, 0.4421, 0.2477], ["Ti", "1a", 0.0117, 0.4419, 0.7476], ["Ti", "1a", 0.5095, 0.9376, 0.2459], ["Ti", "1a", 0.5103, 0.9378, 0.7483], ["O", "1a", 0.0868, 0.4083, 0.9966], ["O", "1a", 0.2108, 0.1497, 0.2808], ["O", "1a", 0.2204, 0.1537, 0.711], ["O", "1a", 0.2974, 0.6435, 0.2878], ["O", "1a", 0.2973, 0.6489, 0.7073], ["O", "1a", 0.4051, 0.9283, 0.9935], ["O", "1a", 0.5829, 0.9404, 0.5018], ["O", "1a", 0.7308, 0.2235, 0.1982], ["O", "1a", 0.7325, 0.2178, 0.7965], ["O", "1a", 0.8103, 0.7351, 0.8031], ["O", "1a", 0.8163, 0.7361, 0.1932], ["O", "1a", 0.9298, 0.4512, 0.4983]], "relaxed_in": "r²SCAN+U (U = 1.4 eV on Ti)", "starting_structure": "a guess, made by putting other elements into another crystal's structure, with its cell estimated from like compounds, by learned potentials and a fit to DFT's volumes"}, "ground_state": {"method": "r²SCAN+U", "program": "our DFT code", "energy_above_hull_meV_per_atom": 16, "magnetic_order": "ferrimagnetic", "kind_of_order_is_decided_in_this_method": false}, "notes_on_the_results": {"notes": ["The remaining notes are on the crystal's structure and ground state.", "The crystal's relaxation began in space group Pm with 20 atoms in the primitive cell, and didn't keep that symmetry.", "The magnetic order is undecided, since the lowest states are too close to rank with confidence.", "The crystal comes out as a metal with its U, which suits insulators: a U favours moments, and an order of charges or orbitals that would open a gap can be missed.", "Spin–orbit coupling takes the ground state's density of states at the Fermi level from 0.07 to 0.46 per eV per atom."]}, "run_times": {"this_property": ["Our DFT code, r²SCAN+U single point with Bader charges (20 atoms, 378 k-points, spin-polarised): 12 min on 16 vCPUs (Intel Xeon)."]}}